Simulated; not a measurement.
{"material": "amorphous LaTaO₄ on GaN", "family": "amorphous insulators on GaN and silicon carbide", "design": {"channel": "GaN", "host": "Ta", "guest": "La", "share": 0.5, "nitrogen": 0}, "what": "one cell of amorphous LaTaO₄", "formula": "La16Ta16O64", "method": "Quenched from the melt with the learned potential PET-MAD, which also gave the vibrations, and relaxed with its cell in r²SCAN (our DFT code). The gap with vibrations is from one snapshot, so its difference from the gap at rest is noisy. A gap is at Γ. It passes over one filled level for every 20 anions, and up to as many empty ones that are spread over fewer than ten atoms. The optical permittivity is from r²SCAN in VASP.", "check_against_measurements": {"summary": "Barriers for holes were compared with 18 photoemission values from three groups, mostly of simple oxides on GaN. A change of insulator within one group's values was 0.63 eV off, against 1.03 eV for predicting no change, but among the metal oxides alone it was hardly better than predicting no change. Barriers for electrons failed the same check (1.6 eV off, no better than no change), and oxynitrides, the interface's own dipole and the other properties are unchecked.", "properties": {"barrier for holes": {"bar": "missed, with an error in a change of 0.63 eV, where 0.5 was allowed and predicting no change gives 1.03", "least_change_taken_as_resolved": "0.65 eV"}}, "failed": {"barrier for electrons": "an error in a change of 1.63 eV, against a bar of 0.50 and 1.60 for predicting no change"}}, "known_limit": "Against 12 measured cases on GaN and SiC, ten of this method's conduction edges were within about 0.8 eV, as often high as low. MgO's was about 3 eV too low, and that of an oxide of Al and Ti 1.5 eV too high. So a change in the barrier for electrons between insulators was no better than predicting none.", "caveats": ["By our own rule, a cell is partly crystallised if its cations' strongest Bragg peak is over half a perfect crystal's. Glassy ones have 0.15 to 0.4 of it, and some lie between.", "The hybrid's gaps of these glasses can miss those of real films by about 2 eV either way. Silica's is 9.9 eV against a measured 8.9 (Afanas'ev and Stesmans, 2000), and MgO's barriers on GaN are 2.3 eV for holes and 0.1 for electrons, against a measured 1.2 and 2.8 (Supardan and colleagues, 2019)."], "quench_ps": 14.4, "partly_crystallised": false, "density_g_cm3": 6.857, "optical_permittivity_zz": 4.065, "gap_ev": {"r2scan": 4.14, "hse06": 5.193, "dielectric_dependent_pbe0": 5.92, "dielectric_dependent_pbe0_with_vibrations": 5.886}, "cations": {"La": {"anions_around": 7.312, "median_bond_angstrom": 2.513}, "Ta": {"anions_around": 5.625, "median_bond_angstrom": 1.942}}, "largest_force_left_ev_angstrom": 0.02, "structure_from_learned_potential": {"lattice_angstrom": [[11.404, 0.0, 0.0], [0.0, 11.404, 0.0], [0.0, 0.0, 11.404]], "sites_fractional": [["O", 0.9034, 0.5077, 0.5759], ["La", 0.2046, 0.1452, 0.5046], ["O", 0.5169, 0.8379, 0.3427], ["O", 0.8944, 0.0912, 0.2004], ["Ta", 0.3888, 0.2853, 0.892], ["O", 0.4807, 0.5096, 0.4631], ["O", 0.8086, 0.7558, 0.6491], ["Ta", 0.8783, 0.6739, 0.8814], ["O", 0.1647, 0.4878, 0.7067], ["O", 0.3958, 0.9427, 0.1475], ["O", 0.0902, 0.6346, 0.4923], ["O", 0.9818, 0.5222, 0.3122], ["O", 0.2547, 0.9355, 0.5004], ["O", 0.7211, 0.7172, 0.9057], ["La", 0.727, 0.8561, 0.4548], ["La", 0.8758, 0.3799, 0.9881], ["O", 0.991, 0.6509, 0.7545], ["O", 0.7895, 0.5123, 0.8105], ["Ta", 0.1883, 0.7866, 0.5012], ["O", 0.4411, 0.5281, 0.6945], ["O", 0.3141, 0.3527, 0.5393], ["O", 0.8724, 0.2797, 0.3474], ["Ta", 0.7792, 0.3741, 0.7082], ["Ta", 0.8551, 0.1563, 0.4695], ["La", 0.2978, 0.6325, 0.8143], ["O", 0.7095, 0.1264, 0.395], ["O", 0.1151, 0.6449, 0.1704], ["O", 0.5075, 0.3293, 0.2092], ["O", 0.6297, 0.0142, 0.047], ["O", 0.5727, 0.5161, 0.042], ["O", 0.3742, 0.1375, 0.3951], ["O", 0.8944, 0.7579, 0.1898], ["Ta", 0.4587, 0.3948, 0.5967], ["La", 0.1452, 0.4433, 0.1397], ["O", 0.5267, 0.2391, 0.9714], ["Ta", 0.2322, 0.0651, 0.8217], ["O", 0.4494, 0.296, 0.7403], ["O", 0.3193, 0.7296, 0.9916], ["Ta", 0.6569, 0.1205, 0.9056], ["Ta", 0.9459, 0.6703, 0.5919], ["O", 0.2241, 0.2562, 0.8299], ["O", 0.2793, 0.7371, 0.6286], ["O", 0.07, 0.0613, 0.8136], ["O", 0.0902, 0.2805, 0.6218], ["Ta", 0.5619, 0.9183, 0.2071], ["O", 0.7233, 0.9109, 0.2518], ["O", 0.55, 0.2705, 0.5087], ["O", 0.0016, 0.2981, 0.1297], ["Ta", 0.0023, 0.689, 0.2882], ["La", 0.1241, 0.435, 0.49], ["Ta", 0.5343, 0.1274, 0.4323], ["O", 0.3117, 0.3189, 0.0724], ["O", 0.5567, 0.0003, 0.5286], ["Ta", 0.1003, 0.3589, 0.7773], ["O", 0.5595, 0.7377, 0.5503], ["La", 0.4567, 0.8852, 0.9471], ["Ta", 0.0256, 0.1854, 0.2508], ["O", 0.7922, 0.03, 0.871], ["La", 0.9242, 0.947, 0.7368], ["O", 0.5446, 0.0884, 0.2612], ["La", 0.349, 0.1448, 0.1767], ["La", 0.7064, 0.6347, 0.1245], ["O", 0.5625, 0.7865, 0.1063], ["O", 0.7015, 0.2636, 0.7959], ["Ta", 0.4451, 0.4363, 0.103], ["La", 0.7933, 0.4769, 0.3885], ["O", 0.2788, 0.9095, 0.8227], ["La", 0.6185, 0.6339, 0.7348], ["La", 0.8418, 0.9468, 0.0766], ["La", 0.703, 0.2363, 0.2016], ["O", 0.934, 0.8259, 0.9138], ["O", 0.6341, 0.6357, 0.3306], ["O", 0.0831, 0.424, 0.9355], ["O", 0.8386, 0.0092, 0.5524], ["La", 0.4141, 0.9032, 0.6471], ["O", 0.8753, 0.7033, 0.4276], ["O", 0.4717, 0.7585, 0.788], ["Ta", 0.4947, 0.6647, 0.419], ["O", 0.8986, 0.5889, 0.0159], ["O", 0.0441, 0.8252, 0.5896], ["O", 0.1486, 0.0933, 0.2011], ["O", 0.5482, 0.0346, 0.8168], ["La", 0.2885, 0.7524, 0.1836], ["O", 0.3335, 0.1104, 0.9497], ["O", 0.3032, 0.0896, 0.6772], ["O", 0.1163, 0.8046, 0.3367], ["O", 0.7631, 0.2126, 0.0182], ["O", 0.3874, 0.448, 0.9222], ["O", 0.1393, 0.3022, 0.3257], ["O", 0.8304, 0.2705, 0.5809], ["O", 0.9322, 0.3333, 0.7866], ["O", 0.3306, 0.7042, 0.3969], ["O", 0.6559, 0.4475, 0.6222], ["O", 0.3498, 0.54, 0.1839], ["O", 0.7619, 0.439, 0.1914], ["O", 0.0115, 0.1153, 0.4196]]}, "structure_after_r2scan": {"lattice_angstrom": [[11.38, 0.008, 0.101], [0.008, 11.279, 0.031], [0.101, 0.031, 11.587]], "sites_fractional": [["O", 0.9004, 0.5104, 0.5817], ["La", 0.2069, 0.144, 0.5047], ["O", 0.5135, 0.8447, 0.3455], ["O", 0.8971, 0.0881, 0.2085], ["Ta", 0.3911, 0.2837, 0.8862], ["O", 0.4926, 0.5125, 0.4644], ["O", 0.7985, 0.7598, 0.6336], ["Ta", 0.8759, 0.6711, 0.8905], ["O", 0.1614, 0.4951, 0.707], ["O", 0.3922, 0.9458, 0.1477], ["O", 0.0901, 0.6343, 0.4962], ["O", 0.9823, 0.523, 0.3164], ["O", 0.2586, 0.9365, 0.4967], ["O", 0.7209, 0.7205, 0.9055], ["La", 0.7266, 0.8623, 0.4517], ["La", 0.8746, 0.369, 0.979], ["O", 0.9768, 0.6706, 0.7527], ["O", 0.792, 0.514, 0.8107], ["Ta", 0.1906, 0.7869, 0.4988], ["O", 0.44, 0.5298, 0.6911], ["O", 0.3191, 0.3551, 0.5384], ["O", 0.8682, 0.2808, 0.3528], ["Ta", 0.7814, 0.3751, 0.7099], ["Ta", 0.8553, 0.1544, 0.4736], ["La", 0.2975, 0.6367, 0.8119], ["O", 0.7153, 0.1102, 0.3967], ["O", 0.1177, 0.643, 0.1693], ["O", 0.5031, 0.322, 0.2], ["O", 0.623, 0.0059, 0.0438], ["O", 0.5811, 0.5101, 0.0408], ["O", 0.3752, 0.141, 0.3928], ["O", 0.8967, 0.7557, 0.1881], ["Ta", 0.4636, 0.397, 0.5952], ["La", 0.1421, 0.4421, 0.1346], ["O", 0.5268, 0.2373, 0.9669], ["Ta", 0.2292, 0.0639, 0.8217], ["O", 0.4546, 0.2941, 0.7359], ["O", 0.3156, 0.7292, 0.9905], ["Ta", 0.6562, 0.1169, 0.9077], ["Ta", 0.9426, 0.6755, 0.5878], ["O", 0.2271, 0.2571, 0.8243], ["O", 0.279, 0.7389, 0.6267], ["O", 0.0667, 0.0575, 0.8156], ["O", 0.0945, 0.2831, 0.6201], ["Ta", 0.5586, 0.9159, 0.2044], ["O", 0.7203, 0.9, 0.2399], ["O", 0.5564, 0.2738, 0.498], ["O", 0.9916, 0.3004, 0.133], ["Ta", 0.0031, 0.6893, 0.2862], ["La", 0.1274, 0.4368, 0.487], ["Ta", 0.5351, 0.1274, 0.4287], ["O", 0.3103, 0.3189, 0.0641], ["O", 0.5531, 0.0047, 0.5314], ["Ta", 0.1029, 0.3605, 0.7736], ["O", 0.5554, 0.7445, 0.5528], ["La", 0.4532, 0.885, 0.9486], ["Ta", 0.0257, 0.1878, 0.2527], ["O", 0.7927, 0.0263, 0.8714], ["La", 0.9231, 0.937, 0.7404], ["O", 0.5486, 0.0878, 0.2612], ["La", 0.3508, 0.1484, 0.1771], ["La", 0.7038, 0.6344, 0.1335], ["O", 0.5456, 0.7764, 0.1138], ["O", 0.7095, 0.2649, 0.8068], ["Ta", 0.447, 0.4328, 0.0945], ["La", 0.7898, 0.4791, 0.3974], ["O", 0.2782, 0.907, 0.8225], ["La", 0.6213, 0.6381, 0.7327], ["La", 0.8434, 0.9523, 0.0757], ["La", 0.7087, 0.238, 0.2096], ["O", 0.9346, 0.8217, 0.9291], ["O", 0.6418, 0.6483, 0.3385], ["O", 0.0823, 0.4199, 0.9321], ["O", 0.8438, 0.0091, 0.5606], ["La", 0.4132, 0.9047, 0.6482], ["O", 0.8801, 0.709, 0.4261], ["O", 0.4727, 0.7586, 0.7897], ["Ta", 0.4968, 0.6714, 0.4223], ["O", 0.8914, 0.5767, 0.0203], ["O", 0.0445, 0.8293, 0.5849], ["O", 0.1487, 0.0986, 0.1972], ["O", 0.5501, 0.0336, 0.8181], ["La", 0.2933, 0.7478, 0.1826], ["O", 0.3327, 0.1091, 0.9448], ["O", 0.2982, 0.0876, 0.6766], ["O", 0.119, 0.802, 0.3368], ["O", 0.7641, 0.1997, 0.0274], ["O", 0.3941, 0.4483, 0.9166], ["O", 0.1399, 0.3075, 0.3203], ["O", 0.8264, 0.2697, 0.5833], ["O", 0.9355, 0.3324, 0.7827], ["O", 0.3304, 0.7006, 0.3982], ["O", 0.6549, 0.4459, 0.6284], ["O", 0.3529, 0.5367, 0.1783], ["O", 0.7497, 0.4431, 0.21], ["O", 0.0135, 0.1194, 0.4204]]}, "run_times": ["r²SCAN and HSE06 on the channel's crystal in our DFT code (4 atoms): 11 s on 16 vCPUs (Intel Xeon).", "melt, quench and vibrations of the glass with PET-MAD, 6 runs (96 atoms): 707 to 2,110 s each on 4 vCPUs (AMD EPYC, Intel Xeon).", "r²SCAN relaxation of the glass in our DFT code, 6 runs (96 atoms): 249 to 568 s each on 16 vCPUs (AMD EPYC).", "levels of the glass in our DFT code, once with HSE06 and twice with dielectric-dependent PBE0, 6 runs (96 atoms): 239 to 573 s each on 16 vCPUs (AMD EPYC, Intel Xeon).", "melt and quench of the insulator on the channel with PET-MAD, 10 runs (279 atoms): 656 to 1,798 s each on 16 vCPUs (AMD EPYC, Intel Xeon).", "r²SCAN relaxation of the stack in our DFT code, 10 runs (369 atoms): 472 to 1,297 s each on 16 vCPUs (AMD EPYC, Intel Xeon)."]}